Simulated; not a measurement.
{"formula": "MgPdAuZn", "space_group": "Pmmm", "property": "plasma frequency and Fermi velocity", "method": {"name": "r²SCAN", "program": "The DFT code and BoltzTraP2 26.3.1", "known_error": "In our tests on 28 metals, its plasma frequencies missed the measured ones by 13% in the median and were mostly too high, most of all in the magnets Fe and FeSn, at 1.7 and 2.6 times the measured."}, "notes": ["BoltzTraP2 interpolated the bands from 504 irreducible k-points. The sums over the Fermi surface are at 300 K, without spin–orbit coupling. The plasma frequency is Drude's, unscreened. All electrons are taken to have one mean free path λ, which isn't calculated. Correlations that make electrons heavier are left out."], "structure": {"cell": {"a": 3.508, "b": 4.214, "c": 4.204}, "sites": [["Mg", "1a", 0, 0, 0], ["Pd", "1d", 0.5, 0, 0.5], ["Au", "1f", 0.5, 0.5, 0], ["Zn", "1g", 0, 0.5, 0.5]], "relaxed_in": "r²SCAN", "starting_structure": "a calculated one from the Alexandria database"}, "values": {"plasma_frequency_eV": 7.84, "rms_fermi_velocity_1e5_m_per_s": 10.7, "resistivity_times_mean_free_path_1e-16_ohm_m2": 8.84, "lowest_plasma_frequency_eV": 7.38, "highest_plasma_frequency_eV": 8.12, "resistivity_times_mean_free_path_along_best_axis_1e-16_ohm_m2": 8.02, "resistivity_times_mean_free_path_along_worst_axis_1e-16_ohm_m2": 9.33}, "ground_state": {"method": "r²SCAN", "program": "dft", "energy_above_hull_meV_per_atom": 60, "magnetic_order": "none"}, "notes_on_the_results": {"notes": ["The plasma frequency is 8.12 eV along c, 8.00 along a and 7.38 along b, with a root mean square of 7.84. On their own k-mesh, these sums have 0.32 states per eV and atom at the Fermi level.", "The resistivity times λ is 8.02 × 10⁻¹⁶ Ω m² along c, 9.31 along a and 9.33 along b, with a harmonic mean of 8.84."]}, "run_times": {"this_property": ["r²SCAN single point with band energies, 3 runs (4 atoms, 686 k-points): from 17 s (bands at 504 k-points) to 26 s (bands at 200 k-points) on 4 vCPUs (Intel Xeon), summing to 60 s.", "BoltzTraP2, band interpolation and Boltzmann transport, 2 runs (4 atoms, 3 bands): 9 s (200 irreducible k-points) and 9 s (504 irreducible k-points) on 4 vCPUs (AMD EPYC).", "Together these used 5.2 vCPU-minutes."]}}